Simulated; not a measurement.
{"formula": "AgBO2", "space_group": "I-42d", "property": "Seebeck coefficient against doping and temperature", "of": {"carriers": "holes"}, "method": {"name": "Boltzmann equation at a constant relaxation time, on HSE06's bands with spin–orbit coupling, as our own script fitted them to its levels and r²SCAN's", "program": "The DFT code and BoltzTraP2 26.3.1", "known_error": "In our only tests with gaps over 1 eV in r²SCAN, on three oxides and TiCoSb, whose gaps reach 2.2 eV, it fell short of all 14 measured coefficients, typically by a third."}, "notes": ["BoltzTraP2 interpolated the bands from 171 k-points that symmetry leaves distinct, and misses further points near the edges by about 2 meV.", "Each mass is that of one parabolic band with as many holes and the same conductivity or Seebeck coefficient.", "The values without an axis are for grains of all orientations side by side.", "While one sign of carrier conducts, the coefficient depends on how the relaxation time changes with energy, and not on its length. The second set of values has scattering in proportion to the density of states, which in doped crystals missed measurements by more, nearly always falling short, and sometimes had the wrong sign.", "Doping only moves the Fermi level in the static crystal's bands, which is crude at 10²¹ per cm³. Phonon drag and polarons are left out, and whether the crystal can be so doped or so heated isn't calculated.", "The remaining notes are on the crystal's structure and ground state.", "r²SCAN puts Cu's and Ag's filled d levels too high, so such a compound's gap is typically 0.8 to 1.5 eV too narrow, and can close."], "caution": "Some of these results are doubtful; see the notes after them.", "structure": {"cell": {"a": 4.671, "c": 6.761}, "sites": [["Ag", "4a", 0, 0, 0], ["B", "4b", 0, 0, 0.5], ["O", "8d", 0.4108, 0.25, 0.125]], "relaxed_in": "r²SCAN", "starting_structure": "a guess, made by putting other elements into a known structure and scaling its cell"}, "values": {"net_doping_per_cm3": [1e+18, 1e+19, 1e+20, 1e+21], "seebeck_coefficient_microvolt_per_K": {"300 K": [706, 509, 316, 162], "600 K": [845, 647, 450, 262], "900 K": [896, 697, 499, 303]}, "seebeck_coefficient_with_scattering_by_density_of_states_microvolt_per_K": {"300 K": [606, 409, 216, 54], "600 K": [734, 536, 339, 156], "900 K": [811, 612, 415, 224]}, "seebeck_coefficient_by_axis_microvolt_per_K": {"a": {"300 K": [714, 516, 323, 164], "600 K": [853, 655, 458, 270], "900 K": [905, 706, 508, 313]}, "c": {"300 K": [696, 498, 307, 158], "600 K": [831, 633, 436, 248], "900 K": [878, 680, 481, 285]}}, "conductivity_over_relaxation_time_1e18_per_ohm_m_s": {"300 K": [0.011, 0.11, 1.0, 8.9], "600 K": [0.0071, 0.071, 0.7, 6.6], "900 K": [0.0055, 0.055, 0.55, 5.3]}, "conductivity_over_relaxation_time_by_axis_1e18_per_ohm_m_s": {"a": {"300 K": [0.0095, 0.095, 0.93, 8.2], "600 K": [0.0067, 0.067, 0.66, 6.3], "900 K": [0.0054, 0.054, 0.54, 5.3]}, "c": {"300 K": [0.013, 0.13, 1.3, 10], "600 K": [0.0079, 0.079, 0.79, 7.3], "900 K": [0.0057, 0.057, 0.57, 5.5]}}, "fermi_level_below_the_valence_band_top_eV": {"300 K": [-0.14, -0.08, -0.02, 0.06], "600 K": [-0.37, -0.25, -0.13, 0.0], "900 K": [-0.62, -0.44, -0.26, -0.08]}, "conductivity_mass_in_electron_masses": {"300 K": [2.6, 2.7, 2.7, 3.2], "600 K": [4.0, 4.0, 4.0, 4.3], "900 K": [5.1, 5.1, 5.1, 5.3]}, "seebeck_mass_in_electron_masses": {"300 K": [5.2, 5.2, 5.4, 6.8], "600 K": [7.6, 7.6, 7.7, 8.0], "900 K": [7.5, 7.5, 7.5, 7.5]}, "highest_power_factor_over_relaxation_time_1e10_W_per_m_K2_s": {"300 K": 23, "600 K": 45, "900 K": 49}, "doping_at_that_power_factor_per_cm3": {"300 K": 1e+21, "600 K": 1e+21, "900 K": 1e+21}, "seebeck_coefficient_at_that_power_factor_microvolt_per_K": {"300 K": 162, "600 K": 262, "900 K": 303}, "gap_of_these_bands_eV": 2.81}, "ground_state": {"method": "r²SCAN", "program": "dft", "energy_above_hull_meV_per_atom": 133, "magnetic_order": "none"}, "notes_on_the_results": {"notes": ["The bands are r²SCAN's, corrected by a fit to HSE06's own levels at 58 k-points. Near the edges the fit misses a point that is left out of it by about 3 meV, on average.", "The bands have a gap of 2.81 eV, against a gap of 1.66 eV in r²SCAN with spin–orbit coupling.", "Within 0.3 eV of their top, the valence bands have maxima at a point near k = (0.37, 0.37, 0) (4 valleys, in one spin–orbit branch), at a point near k = (0.55, 0, 0.01) (4 valleys, in one spin–orbit branch, 0.06 eV lower), at a point near k = (0.39, 0.39, 0) (4 valleys, in one spin–orbit branch, 0.09 eV lower), at a point near k = (0.58, 0, 0.01) (4 valleys, in one spin–orbit branch, 0.11 eV lower) and further off at other points. Here k is in the reciprocal axes of the conventional cell. Valleys with a barrier of under 15 meV between them count as one. Where the coupling parts the spins, a valley that is named for a point may lie beside it.", "The highest power factor is sought among the dopings of 10¹⁷ to 10²¹ per cm³ that give the coefficient the carriers' own sign, and leave the Fermi level within 0.5 eV of the gap. At 300, 600 and 900 K it is still rising at one of those limits.", "The remaining notes are on the crystal's structure and ground state.", "The crystal's relaxation moved far from the starting structure.", "Another structure of this formula, one from the Materials Project in space group Pbcn, lies 133 meV per atom below the crystal."]}, "run_times": {"this_property": ["r²SCAN+SOC single point with band energies, 2 runs (8 atoms, 5×5×5 k-mesh): 8 s (bands at 59 k-points) and 11 s (bands at 125 k-points) on 16 vCPUs (AMD EPYC).", "r²SCAN+SOC single point with band energies, 3 runs (8 atoms, 5×5×5 k-mesh): from 9 s (bands at 12 k-points) to 13 s (bands at 13 k-points) on 4 vCPUs, summing to 33 s.", "Gaussian-process model of a hybrid's correction to the bands, 3 runs: 1 to 2 s each on 4 vCPUs (Intel Xeon), summing to 5 s.", "HSE06+SOC single point with band energies, 2 runs (8 atoms, 75 k-points, light settings): 48 s (bands at 26 k-points) and 69 s (bands at 20 k-points) on 16 vCPUs (AMD EPYC).", "BoltzTraP2, band interpolation and Boltzmann transport (8 atoms, 12 bands, 171 irreducible k-points): 12 s on 4 vCPUs (Intel Xeon).", "BoltzTraP2, band interpolation and search for valleys (8 atoms, 12 bands, 171 irreducible k-points): 4 s on 4 vCPUs (Intel Xeon).", "Together these used 40 vCPU-minutes."]}}